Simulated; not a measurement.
{"property": "binding energies and charge levels of a defect pair", "host": "monoclinic ZrO₂", "formula": "ZrO2", "space_group": "P2_1/c", "defect": "Al on a site of Zr next to C on a site of O", "symbol": "Al_Zr–C_O", "method": "The defects' values and the gaps are calculated by DFT, and not measured. The main ones are the hybrid HSE06's, with PBE0's and r²SCAN's beside them where those were obtained. The program is the DFT code, a plane-wave PAW code, at 420 eV, with one mean-value k-point in each supercell. In every functional the cell is held at r²SCAN's lattice, and the host's sites and the distances between them are r²SCAN's. At each charge r²SCAN relaxed many starts in the small cell (sites, bonds made or broken, spins and random moves), and the best of those in the main cell. HSE06 then relaxed the best few at the charges that might be stable, with further starts where a carrier might settle on one atom. PBE0, whose gap is wider, relaxed HSE06's lowest states again. Charged cells have Kumagai and Oba's correction (Phys. Rev. B 89, 195205), by our own code, with the static permittivity. Band edges are the perfect crystal's in the same functional, a hybrid's from a coarse mesh plus r²SCAN's change to a fine one, and they aren't shifted to the measured gap. As a check of the size, r²SCAN's lowest structures were relaxed again in the large cell. There is no spin–orbit coupling, dispersion term or vibrational energy. Each run's spin is collinear and fixed. Open shells with no net spin were tried only on dangling bonds in a covalent crystal, or where some moments had turned over by themselves. Holes on separate anions were mostly tried only with parallel spins, so their net spin is undecided.", "known_error": "Against 60 measured levels of pairs, most of them in Si and none a deep one in an oxide, this method's HSE06 missed by 0.09 eV on average and by at most 0.42, so close levels or spins may be in the wrong order, and 14 of the 60 came out metastable or at or beyond a band's edge. Against 18 measured binding energies HSE06 missed by 0.21 eV on average and by at most 0.74, nearly always binding too strongly. Other functionals' values weren't checked against measurements. Levels in wide-gap oxides and nitrides are probably less sure, since they move with the share of exact exchange. The large cell moved about 95% of r²SCAN's levels and bindings by 0.09 eV or less, though it tends to move a layered host's further. Searching 61 defects again, with three times the random moves, found a lower state in HSE06 for 5 of them, by 0.2 to 0.5 eV, and at 7 of 183 stable charges.", "definitions": "The two parts are nearest neighbours of their kinds of site, and an interstitial lies beside its partner or on an atom beside it. A binding energy is the separate parts' energy less the pair's, so it's positive where they attract. At a fixed charge the parts share it in the cheapest way that their counted states allow, which may leave a hole (h⁺) or an electron (e⁻) to the crystal. At a given Fermi level each has its own stable charge, and electrons come and go at that level. A neutral defect is the lowest of its neutral state and its charged ones with their carriers given to the crystal, at the band's edge or self-trapped. Each charge has the lowest sites, shape and spin that were found for it, so a level may join states on unlike sites. Levels are thermodynamic. Stable charges, structures and unlabelled values are HSE06's. A level at or just beyond an edge is of a localised state, and may lie inside the real gap, above all where HSE06's is too narrow. Another functional's values are for the same charges, from its own valence band, and may lie outside its own gap. They're left out where no such state was obtained in it, or its lowest isn't counted. A state isn't counted if a carrier has over 30% of its weight spread on the far half of the atoms, so shallow, hydrogen-like levels are missing, and such a donor or acceptor shows as charged across the gap. Nor is one in which the host breaks down at an extreme charge, by joining its anions with more holes than the parts bring or by further atoms leaving their sites, though most that have a milder charge's shape do count, as do most pairs with v_O at +2. Such states weren't searched in full. A state's energy is its cell's less the perfect cell's, with its electrons exchanged at the valence band's top and no reservoir for its atoms. Its nearest atoms are in Å from its middle. An atom's moment is the spin in its share of the cell, which can be a neighbour's dangling bond's. A small v is a vacancy.", "notes_with_values_in_HSE06_unless_they_name_another_method": ["Some of these results are doubtful; see the notes after them."], "band_gap_eV": {"HSE06": 5.21, "PBE0": 5.97, "r2SCAN": 4.16}, "binding_energies": {"at_fixed_charge": [{"reaction": "Al_Zr(-1) + C_O(+6) → Al_Zr–C_O(+5)", "binding_eV": {"HSE06": 2.76, "PBE0": 2.76, "r2SCAN": 2.57, "r2SCAN_in_the_large_cell": 2.55}}, {"reaction": "Al_Zr(-1) + C_O(+4) → Al_Zr–C_O(+3)", "binding_eV": {"HSE06": 3.2, "PBE0": 3.2, "r2SCAN": 2.92, "r2SCAN_in_the_large_cell": 2.95}}, {"reaction": "Al_Zr(-1) + C_O(+3) → Al_Zr–C_O(+2)", "binding_eV": {"HSE06": 2.67, "PBE0": 2.64, "r2SCAN": 2.42, "r2SCAN_in_the_large_cell": 2.41}}, {"reaction": "Al_Zr(-1) + C_O(+2) → Al_Zr–C_O(+1)", "binding_eV": {"HSE06": 2.41, "PBE0": 2.41, "r2SCAN": 2.14, "r2SCAN_in_the_large_cell": 2.1}}, {"reaction": "Al_Zr(-1) + C_O(-2) → Al_Zr–C_O(-3)", "binding_eV": {"HSE06": -0.33, "PBE0": -0.33, "r2SCAN": -0.41, "r2SCAN_in_the_large_cell": -0.41}}], "by_fermi_level_in_HSE06": [{"fermi_level": "the host's own trapped hole's", "reaction": "Al_Zr(+1) + C_O(+6) + 2 e⁻ → Al_Zr–C_O(+5)", "doubt": "Undecided, since in HSE06 it would move by -1.6 eV with the rearranged states that aren't counted.", "binding_eV": {"HSE06": 1.65}}, {"fermi_level": "mid-gap", "reaction": "Al_Zr(-1) + C_O(+3) → Al_Zr–C_O(+3) + e⁻", "binding_eV": {"HSE06": 3.19}}, {"fermi_level": "the conduction band's bottom", "reaction": "Al_Zr(-1) + C_O(-2) → Al_Zr–C_O(-3)", "binding_eV": {"HSE06": -0.33}}], "between_neutral_defects_in_HSE06": {"binding_eV": {"HSE06": 3.41}, "with_their_carriers_in_the_crystal": []}, "further_apart_in_r2SCAN": {"charge": -3, "about": "Some pairings beyond nearest neighbours, on the nearest pair's kinds of site, each relaxed once at its spin, with no search. A negative energy means that it's bound more strongly.", "pairings": [{"sites_apart_Å": 3.88, "energy_above_the_nearest_pair_eV": {"r2SCAN": -0.18}}, {"sites_apart_Å": 4.05, "energy_above_the_nearest_pair_eV": {"r2SCAN": 0.05}}, {"sites_apart_Å": 4.27, "energy_above_the_nearest_pair_eV": {"r2SCAN": -0.27}}, {"sites_apart_Å": 4.4, "energy_above_the_nearest_pair_eV": {"r2SCAN": -0.23}}, {"sites_apart_Å": 4.47, "energy_above_the_nearest_pair_eV": {"r2SCAN": 0.03}}, {"sites_apart_Å": 4.52, "energy_above_the_nearest_pair_eV": {"r2SCAN": -0.17}}, {"sites_apart_Å": 4.63, "energy_above_the_nearest_pair_eV": {"r2SCAN": -0.26}}, {"sites_apart_Å": 4.94, "energy_above_the_nearest_pair_eV": {"r2SCAN": -0.19}}]}}, "stable_charges_in_HSE06": [5, 3, 2, 1, -3], "charge_transition_levels": [{"transition": "(+5/+3)", "above_valence_band_eV": {"HSE06": 2.25, "PBE0": 2.62, "r2SCAN": 1.43, "r2SCAN_in_the_large_cell": 1.43}, "below_conduction_band_in_HSE06_eV": 2.96}, {"transition": "(+3/+2)", "above_valence_band_eV": {"HSE06": 3.13, "PBE0": 3.51, "r2SCAN": 2.28, "r2SCAN_in_the_large_cell": 2.3}, "below_conduction_band_in_HSE06_eV": 2.08}, {"transition": "(+2/+1)", "above_valence_band_eV": {"HSE06": 3.29, "PBE0": 3.68, "r2SCAN": 2.55, "r2SCAN_in_the_large_cell": 2.55}, "below_conduction_band_in_HSE06_eV": 1.92}, {"transition": "(+1/-3)", "above_valence_band_eV": {"HSE06": 3.61, "PBE0": 4.0, "r2SCAN": 2.83, "r2SCAN_in_the_large_cell": 2.83}, "below_conduction_band_in_HSE06_eV": 1.6}], "levels_of_metastable_charges_between": [{"transition": "(+5/+4)", "above_valence_band_eV": {"HSE06": 3.24, "r2SCAN": 2.36}, "below_conduction_band_in_HSE06_eV": 1.97}, {"transition": "(+4/+3)", "above_valence_band_eV": {"HSE06": 1.27, "r2SCAN": 0.5}, "below_conduction_band_in_HSE06_eV": 3.94}, {"transition": "(+1/0)", "above_valence_band_eV": {"HSE06": 3.98, "r2SCAN": 3.07}, "below_conduction_band_in_HSE06_eV": 1.23}, {"transition": "(0/-1)", "above_valence_band_eV": {"HSE06": 3.69, "r2SCAN": 2.95}, "below_conduction_band_in_HSE06_eV": 1.52}, {"transition": "(-1/-2)", "above_valence_band_eV": {"HSE06": 3.47, "r2SCAN": 2.6}, "below_conduction_band_in_HSE06_eV": 1.74}, {"transition": "(-2/-3)", "above_valence_band_eV": {"HSE06": 3.31, "r2SCAN": 2.68}, "below_conduction_band_in_HSE06_eV": 1.9}], "parts_alone": {"Al_Zr": {"stable_charges_in_HSE06": [1, 0, -1], "charge_transition_levels": [{"transition": "(+1/0)", "above_valence_band_eV": {"HSE06": 0.54, "PBE0": 0.92, "r2SCAN": 0.0, "r2SCAN_in_the_large_cell": -0.01}, "below_conduction_band_in_HSE06_eV": 4.67}, {"transition": "(0/-1)", "above_valence_band_eV": {"HSE06": 0.91, "PBE0": 1.3, "r2SCAN": 0.26, "r2SCAN_in_the_large_cell": 0.25}, "below_conduction_band_in_HSE06_eV": 4.3}]}, "C_O": {"stable_charges_in_HSE06": [6, 4, 3, -2], "charge_transition_levels": [{"transition": "(+6/+4)", "above_valence_band_eV": {"HSE06": 2.47, "PBE0": 2.84, "r2SCAN": 1.6, "r2SCAN_in_the_large_cell": 1.63}, "below_conduction_band_in_HSE06_eV": 2.73}, {"transition": "(+4/+3)", "above_valence_band_eV": {"HSE06": 2.59, "PBE0": 2.96, "r2SCAN": 1.79, "r2SCAN_in_the_large_cell": 1.76}, "below_conduction_band_in_HSE06_eV": 2.61}, {"transition": "(+3/-2)", "above_valence_band_eV": {"HSE06": 2.95, "PBE0": 3.34, "r2SCAN": 2.2, "r2SCAN_in_the_large_cell": 2.21}, "below_conduction_band_in_HSE06_eV": 2.26}], "levels_of_metastable_charges_between": [{"transition": "(+6/+5)", "above_valence_band_eV": {"HSE06": 3.04, "PBE0": 3.4, "r2SCAN": 2.19, "r2SCAN_in_the_large_cell": 2.17}, "below_conduction_band_in_HSE06_eV": 2.17}, {"transition": "(+5/+4)", "above_valence_band_eV": {"HSE06": 1.91, "PBE0": 2.28, "r2SCAN": 1.02, "r2SCAN_in_the_large_cell": 1.08}, "below_conduction_band_in_HSE06_eV": 3.3}, {"transition": "(+3/+2)", "above_valence_band_eV": {"HSE06": 3.04, "PBE0": 3.44, "r2SCAN": 2.27, "r2SCAN_in_the_large_cell": 2.24}, "below_conduction_band_in_HSE06_eV": 2.17}, {"transition": "(+2/+1)", "above_valence_band_eV": {"HSE06": 2.88, "PBE0": 3.27, "r2SCAN": 2.08, "r2SCAN_in_the_large_cell": 2.09}, "below_conduction_band_in_HSE06_eV": 2.32}, {"transition": "(+1/0)", "above_valence_band_eV": {"HSE06": 3.0, "PBE0": 3.4, "r2SCAN": 2.45, "r2SCAN_in_the_large_cell": 2.46}, "below_conduction_band_in_HSE06_eV": 2.2}, {"transition": "(0/-1)", "above_valence_band_eV": {"HSE06": 3.06, "PBE0": 3.43, "r2SCAN": 2.12, "r2SCAN_in_the_large_cell": 2.12}, "below_conduction_band_in_HSE06_eV": 2.15}, {"transition": "(-1/-2)", "above_valence_band_eV": {"HSE06": 2.76, "PBE0": 3.15, "r2SCAN": 2.1, "r2SCAN_in_the_large_cell": 2.12}, "below_conduction_band_in_HSE06_eV": 2.45}]}}, "states": [{"method": "HSE06", "charge": 5, "stable_for_fermi_levels_eV": [0.0, 2.25], "net_spin_μB": 0, "structure": "One O lies between the sites, with 1 C at 1.27 Å, 1 Al at 1.91 Å, 4 O at 2.19 to 2.79 Å and 1 Zr at 2.45 Å. One Al lies 0.77 Å from a 7-fold site of Zr, with 5 O at 1.81 to 1.93 Å. One C lies between the sites, with 3 O at 1.24 to 1.29 Å and 2 Zr at 2.63 to 2.76 Å. A 3-fold site of O is empty, 1.66 Å from the O, 2.63 Å from the Al and 1.97 Å from the C. A 3-fold site of O is empty, 1.10 Å from the O, 2.64 Å from the Al and 1.85 Å from the C. The two empty sites are 2.58 Å apart. Of the host's other atoms, these have drawn apart: O–Zr from 2.26 to 3.07 Å.", "energy_eV": {"HSE06": 3957.968}, "of_which_Kumagai_Oba_correction_eV": 1.238, "nearest_atoms": ["O -0.15 0.23 0.01", "Al 1.64 0.19 0.65", "C -0.81 -0.79 0.38", "O -0.41 -1.57 1.26", "O -1.91 -1.06 -0.23", "O 1.68 1.46 1.93", "O 2.25 -1.11 -0.48", "O 2.06 1.53 -0.62", "O 2.00 -1.01 2.11", "O -2.84 1.51 -0.54", "Zr 1.48 -2.35 -2.13", "Zr -2.11 2.74 1.12", "Zr -1.69 0.52 -1.88", "O 0.44 -1.28 -3.62", "O -1.17 1.75 2.71", "Zr -2.16 -2.91 1.14", "O -0.32 1.82 -2.36", "O -0.36 -3.23 -2.26", "O 4.26 1.00 0.32", "O -0.29 3.61 1.23", "O -3.11 -1.16 2.18", "Zr 3.22 2.66 1.01", "O -2.31 -1.06 -3.00"], "next_state_found": {"method": "HSE06", "higher_by_eV": {"HSE06": 0.26}, "net_spin_μB": 0, "structure": "One Al lies 0.59 Å from a 7-fold site of Zr, with 5 O at 1.80 to 1.95 Å. One C lies between the sites, with 3 O at 1.25 to 1.29 Å and 2 Zr at 2.61 to 2.86 Å. A 3-fold site of O is empty, 2.34 Å from the Al and 2.80 Å from the C. Those two atoms are 2.56 Å apart. Of the host's other atoms, these have drawn apart: Zr–O from 2.05 to 2.94 Å and O–Zr from 2.16 to 2.86 Å."}}, {"method": "HSE06", "charge": 4, "stable_for_fermi_levels_eV": null, "net_spin_μB": 1, "structure": "One Al lies 0.63 Å from a 7-fold site of Zr, with 5 O at 1.83 to 1.97 Å. One C lies between the sites, with 3 O at 1.32 to 1.39 Å and 2 Zr at 2.62 to 2.76 Å. A 3-fold site of O is empty, 2.53 Å from the Al and 2.38 Å from the C. Those two atoms are 2.66 Å apart. Of the host's other atoms, these have drawn apart: O–Zr from 2.26 to 3.07 Å and O–Zr from 2.05 to 3.23 Å. Its largest moments, in μB, are 0.59 on C, 0.10 on O and 0.10 on O.", "energy_eV": {"HSE06": 3961.204}, "of_which_Kumagai_Oba_correction_eV": 0.67}, {"method": "HSE06", "charge": 3, "stable_for_fermi_levels_eV": [2.25, 3.13], "net_spin_μB": 0, "structure": "One Al lies 0.95 Å from a 7-fold site of Zr, with 4 O at 1.81 to 1.92 Å and 1 C at 1.95 Å. One C lies between the sites, with 2 O at 1.26 to 1.30 Å and 1 Al at 1.95 Å. A 3-fold site of O is empty, 2.83 Å from the Al and 2.04 Å from the C. Those two atoms are 1.95 Å apart.", "energy_eV": {"HSE06": 3962.472}, "of_which_Kumagai_Oba_correction_eV": 0.28, "nearest_atoms": ["Al 1.44 -0.01 0.27", "C -0.24 -0.90 -0.14", "O -0.82 -1.60 0.73", "O -0.55 -1.08 -1.39", "O 1.35 1.30 1.53", "O 2.16 -1.30 -0.88", "O 1.67 1.33 -1.05", "O 1.72 -1.21 1.74", "O -3.21 1.36 -0.95", "Zr -2.51 2.60 0.69", "Zr -2.10 0.21 -2.21", "O -1.55 1.61 2.28", "O 3.87 0.83 -0.08", "O -0.75 1.61 -2.69", "O -0.66 3.44 0.80", "Zr 2.85 2.52 0.59", "Zr 3.24 0.25 -2.11", "O -3.12 -1.34 -0.84"], "next_state_found": {"method": "HSE06", "higher_by_eV": {"HSE06": 0.53}, "net_spin_μB": 0, "structure": "One O lies between the sites, with 1 C at 1.30 Å, 1 Al at 1.86 Å, 1 O at 2.13 Å and 1 Zr at 2.77 Å. One Al lies 0.71 Å from a 7-fold site of Zr, with 5 O at 1.80 to 1.92 Å. One C lies between the sites, with 2 O at 1.30 Å and 2 Zr at 2.41 to 2.74 Å. A 3-fold site of O is empty, 1.14 Å from the O, 2.57 Å from the Al and 2.19 Å from the C. A 3-fold site of O is empty, 1.79 Å from the O, 2.61 Å from the Al and 1.17 Å from the C. The two empty sites are 2.85 Å apart."}}, {"method": "HSE06", "charge": 2, "stable_for_fermi_levels_eV": [3.13, 3.29], "net_spin_μB": 1, "structure": "One Al lies 0.78 Å from a 7-fold site of Zr, with 4 O at 1.82 to 1.94 Å and 1 C at 1.94 Å. One C lies between the sites, with 2 O at 1.33 to 1.38 Å, 1 Al at 1.94 Å and 1 Zr at 2.63 Å. A 3-fold site of O is empty, 2.66 Å from the Al and 1.78 Å from the C. Those two atoms are 1.94 Å apart. Its largest moments, in μB, are 0.51 on C, 0.12 on Zr and 0.11 on O.", "energy_eV": {"HSE06": 3965.599}, "of_which_Kumagai_Oba_correction_eV": 0.017, "nearest_atoms": ["Al 1.41 -0.05 0.28", "C -0.33 -0.78 -0.17", "O -0.74 -1.66 0.75", "O -0.38 -1.26 -1.46", "O 1.47 1.23 1.56", "O 2.25 -1.32 -0.82", "O 1.81 1.28 -1.01", "O 1.79 -1.26 1.75", "Zr -2.36 2.49 0.70", "Zr -1.89 0.11 -2.09", "O -3.13 1.30 -0.93", "O -1.44 1.56 2.34", "O -0.60 1.56 -2.65", "O -0.52 3.36 0.82", "O -3.01 -1.42 -0.81", "O 4.09 0.84 -0.11", "Zr 2.98 2.43 0.61"], "next_state_found": {"method": "HSE06", "higher_by_eV": {"HSE06": 0.33}, "net_spin_μB": 1, "structure": "One C lies between the sites, with 2 O at 1.34 Å, 1 Al at 1.93 Å and 1 Zr at 2.71 Å. One Al lies 0.77 Å from a 7-fold site of Zr, with 4 O at 1.86 to 1.94 Å and 1 C at 1.93 Å. A 3-fold site of O is empty, 1.92 Å from the C and 2.62 Å from the Al. Those two atoms are 1.93 Å apart. Its largest moments, in μB, are 0.46 on C, 0.17 on Zr and 0.10 on O."}}, {"method": "HSE06", "charge": 1, "stable_for_fermi_levels_eV": [3.29, 3.61], "net_spin_μB": 0, "structure": "One Al lies 0.70 Å from a 7-fold site of Zr, with 4 O at 1.83 to 1.95 Å and 1 C at 1.92 Å. One C lies between the sites, with 2 O at 1.43 to 1.47 Å, 1 Al at 1.92 Å and 1 Zr at 2.36 Å. A 3-fold site of O is empty, 2.59 Å from the Al and 1.53 Å from the C. Those two atoms are 1.92 Å apart.", "energy_eV": {"HSE06": 3968.89}, "of_which_Kumagai_Oba_correction_eV": -0.075, "nearest_atoms": ["Al 1.40 -0.13 0.28", "C -0.40 -0.64 -0.18", "O -0.73 -1.65 0.78", "O -0.23 -1.27 -1.49", "O 1.55 1.17 1.57", "O 2.33 -1.38 -0.80", "O 1.90 1.22 -1.00", "O 1.84 -1.33 1.75", "Zr -1.75 0.01 -2.00", "Zr -2.27 2.38 0.68", "O -3.12 1.25 -0.93", "O -1.37 1.51 2.37", "O -0.53 1.53 -2.65", "O -0.44 3.29 0.82", "O -2.97 -1.51 -0.81", "O 4.19 0.79 -0.11", "Zr 3.05 2.35 0.61"], "next_state_found": {"method": "HSE06", "higher_by_eV": {"HSE06": 0.4}, "net_spin_μB": 0, "structure": "One Al lies 0.58 Å from a 7-fold site of Zr, with 4 O at 1.83 to 1.92 Å and 1 C at 1.93 Å. One C lies between the sites, with 1 O at 1.29 Å, 1 Al at 1.93 Å and 1 Zr at 2.22 Å. A 3-fold site of O is empty, 2.54 Å from the Al and 1.29 Å from the C. Those two atoms are 1.93 Å apart."}}, {"method": "HSE06", "charge": 0, "stable_for_fermi_levels_eV": null, "net_spin_μB": 1, "structure": "One Al lies 0.53 Å from a 7-fold site of Zr, with 4 O at 1.79 to 2.25 Å and 1 C at 1.95 Å. One C lies between the sites, with 1 O at 1.44 Å, 1 Al at 1.95 Å and 2 Zr at 2.22 to 2.78 Å. A 3-fold site of O is empty, 2.43 Å from the Al and 1.15 Å from the C. Those two atoms are 1.95 Å apart. Its largest moments, in μB, are 0.71 on C.", "energy_eV": {"HSE06": 3972.867}, "of_which_Kumagai_Oba_correction_eV": 0}, {"method": "HSE06", "charge": -1, "stable_for_fermi_levels_eV": null, "net_spin_μB": 0, "structure": "One O lies between the sites, with 1 C at 1.47 Å, 1 Al at 1.84 Å, 2 Zr at 2.26 to 2.63 Å and 4 O at 2.67 to 2.85 Å. One Al lies 0.46 Å from a 7-fold site of Zr, with 5 O at 1.79 to 2.01 Å. One C lies on a 4-fold site of O, with 1 O at 1.47 Å and 3 Zr at 2.09 to 2.19 Å. A 3-fold site of O is empty, 1.13 Å from the O, 2.40 Å from the Al and 2.46 Å from the C.", "energy_eV": {"HSE06": 3976.559}, "of_which_Kumagai_Oba_correction_eV": 0.223}, {"method": "HSE06", "charge": -2, "stable_for_fermi_levels_eV": null, "net_spin_μB": 1, "structure": "One Al lies 0.30 Å from a 7-fold site of Zr, with 4 O at 1.87 to 2.21 Å and 1 C at 2.04 Å. One C lies on a 4-fold site of O, with 1 Al at 2.04 Å, 3 Zr at 2.22 to 2.38 Å and 5 O at 2.67 to 2.83 Å. Those two atoms are 2.04 Å apart. Its largest moments, in μB, are 0.71 on C.", "energy_eV": {"HSE06": 3980.025}, "of_which_Kumagai_Oba_correction_eV": 0.59}, {"method": "HSE06", "charge": -3, "stable_for_fermi_levels_eV": [3.61, 5.21], "net_spin_μB": 0, "structure": "One Al lies 0.39 Å from a 7-fold site of Zr, with 3 O at 1.81 to 1.94 Å and 1 C at 2.02 Å. One C lies on a 4-fold site of O, with 1 Al at 2.02 Å, 3 Zr at 2.16 to 2.21 Å and 3 O at 2.72 to 2.80 Å. Those two atoms are 2.02 Å apart.", "energy_eV": {"HSE06": 3983.334}, "of_which_Kumagai_Oba_correction_eV": 1.093, "nearest_atoms": ["Al -0.48 -0.60 -0.66", "C 0.48 0.60 0.66", "O -1.94 0.41 -0.99", "O -1.25 -2.12 0.07", "O -0.83 -1.30 -2.43", "Zr 2.04 1.78 -0.26", "Zr -0.46 2.17 1.84", "Zr 1.65 -0.29 2.30", "O 1.10 0.94 -2.05", "O 1.56 -1.87 -1.71", "O 2.95 1.19 1.62", "O 1.22 -2.03 1.17", "O 0.13 0.85 3.43", "O 1.03 3.48 0.94"], "next_state_found": {"method": "HSE06", "higher_by_eV": {"HSE06": 0.22}, "net_spin_μB": 0, "structure": "One Al lies 0.46 Å from a 7-fold site of Zr, with 4 O at 1.84 to 2.08 Å and 1 C at 2.05 Å. One C lies on a 4-fold site of O, with 1 Al at 2.05 Å, 3 Zr at 2.11 to 2.16 Å and 1 O at 2.70 Å. Those two atoms are 2.05 Å apart."}}], "search": {"charges_tried": [-5, -4, -3, -2, -1, 0, 1, 2, 3, 4, 5, 6, 7, 8], "r2SCAN_relaxations_in_the_small_cell": 879, "r2SCAN_relaxations_in_the_main_cell": 109, "HSE06_relaxations": 34}, "host_crystal": {"lattice": "relaxed in r²SCAN", "primitive_cell_Å": ["5.1540 0.0000 -0.0098", "0.0000 5.2256 0.0000", "-0.8618 0.0000 5.2606"], "atoms_Å": ["Zr 0.9036 0.2201 1.5249", "Zr 3.3885 5.0055 3.7259", "Zr 3.8195 2.8328 1.0956", "Zr 0.4727 2.3927 4.1552", "O -0.1904 3.8812 2.7459", "O 4.4826 1.3444 2.5049", "O 4.0516 1.2684 5.1352", "O 0.2405 3.9572 0.1156", "O 1.6574 0.8734 3.4432", "O 2.6348 4.3522 1.8076", "O 2.2039 3.4861 4.4379", "O 2.0883 1.7394 0.8129"], "static_permittivity_in_r2SCAN_xx_yy_zz": [22.5, 21.0, 16.8], "supercells": {"small": {"atoms": 72, "nearest_image_Å": 9.6}, "main": {"atoms": 144, "nearest_image_Å": 12.5, "matrix": [[-1, -2, -1], [1, -2, 1], [-2, 1, 1]], "k_point": [0.23, -0.23, 0.208]}, "large": {"atoms": 288, "nearest_image_Å": 16}}}, "notes_on_the_results": {"notes_with_values_in_HSE06_unless_they_name_another_method": ["Al_Zr–C_O(+5) has more of the host's atoms off their sites than at -3, so its further carriers may be held by the rearranged host as much as by the defect.", "Al_Zr–C_O(+5) fits a point charge poorly, so its correction may be off by 0.2 eV, by a rough estimate.", "Al_Zr(+1) has a state in which atoms of the host have joined or left their sites to take the further holes, which isn't counted. It would lie under the less positive charges for a Fermi level below 1.12 eV. The state that is given lies 0.79 eV above it.", "Al_Zr(+2) has a state in which atoms of the host have joined or left their sites to take the further holes, which isn't counted. It would lie under the less positive charges for a Fermi level below 1.07 eV.", "C_O(+6) has a charge correction of 2.8 eV, so its energy is less sure.", "C_O(+6) fits a point charge poorly, so its correction may be off by 0.2 eV, by a rough estimate.", "C_O(+4) has more of the host's atoms off their sites than at -2, so its further carriers may be held by the rearranged host as much as by the defect.", "C_O(+2) has another spin within 0.1 eV, so its spin is undecided.", "In HSE06 the host traps a hole by itself, 0.17 eV from the band's edge, so a further one that a defect holds no more than 0.05 eV deeper isn't counted."]}, "run_times": ["search of many r²SCAN relaxations, four at a time, in the small cell, 17 runs (72 atoms): 720 to 1,835 s each on 16 vCPUs (AMD EPYC).", "r²SCAN relaxation, in the main cell, 118 runs: 39 to 344 s each on 8 vCPUs (AMD EPYC, Intel Xeon).", "HSE06 band edges, in the primitive cell (12 atoms): 15 s on 32 vCPUs (AMD EPYC).", "r²SCAN band edges, in the primitive cell, 2 runs (12 atoms): 4 to 33 s each on 32 vCPUs (AMD EPYC).", "HSE06 relaxation, in the main cell, 35 runs: 6 to 21 s each on one H100.", "r²SCAN relaxation, in the large cell, 6 runs: 4 to 10 s each on one H100.", "PBE0 relaxation, in the main cell, 6 runs: 5 to 10 s each on one H100.", "PBE0 band edges, in the primitive cell (12 atoms): 13 s on 32 vCPUs (AMD EPYC)."]}